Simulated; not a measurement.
{"material": "amorphous La₀.₉Hf₀.₁O₀.₉₄N₀.₄ on 4H-SiC", "family": "amorphous insulators on GaN and silicon carbide", "design": {"channel": "4H-SiC", "host": "La", "guest": "Hf", "share": 0.1, "nitrogen": 0.3}, "what": "one cell of amorphous La₀.₉Hf₀.₁O₀.₉₄N₀.₄", "formula": "Hf4La36N16O38", "method": "Quenched from the melt with the learned potential PET-MAD, which also gave the vibrations, and relaxed with its cell in r²SCAN (our DFT code). The gap with vibrations is from one snapshot, so its difference from the gap at rest is noisy. A gap is at Γ. It passes over one filled level for every 20 anions, and up to as many empty ones that are spread over fewer than ten atoms. The optical permittivity is from r²SCAN in VASP.", "check_against_measurements": {"summary": "Barriers for holes were compared with 18 photoemission values from three groups, mostly of simple oxides on GaN. A change of insulator within one group's values was 0.63 eV off, against 1.03 eV for predicting no change, but among the metal oxides alone it was hardly better than predicting no change. Barriers for electrons failed the same check (1.6 eV off, no better than no change), and oxynitrides, the interface's own dipole and the other properties are unchecked.", "properties": {"barrier for holes": {"bar": "missed, with an error in a change of 0.63 eV, where 0.5 was allowed and predicting no change gives 1.03", "least_change_taken_as_resolved": "0.65 eV"}}, "failed": {"barrier for electrons": "an error in a change of 1.63 eV, against a bar of 0.50 and 1.60 for predicting no change"}}, "known_limit": "Against 12 measured cases on GaN and SiC, ten of this method's conduction edges were within about 0.8 eV, as often high as low. MgO's was about 3 eV too low, and that of an oxide of Al and Ti 1.5 eV too high. So a change in the barrier for electrons between insulators was no better than predicting none.", "caveats": ["By our own rule, a cell is partly crystallised if its cations' strongest Bragg peak is over half a perfect crystal's. Glassy ones have 0.15 to 0.4 of it, and some lie between.", "The hybrid's gaps of these glasses can miss those of real films by about 2 eV either way. Silica's is 9.9 eV against a measured 8.9 (Afanas'ev and Stesmans, 2000), and MgO's barriers on GaN are 2.3 eV for holes and 0.1 for electrons, against a measured 1.2 and 2.8 (Supardan and colleagues, 2019)."], "quench_ps": 14.7, "partly_crystallised": false, "density_g_cm3": 6.22, "optical_permittivity_zz": 4.929, "gap_ev": {"r2scan": 2.146, "hse06": 2.869, "dielectric_dependent_pbe0": 3.275, "dielectric_dependent_pbe0_with_vibrations": 2.961}, "cations": {"Hf": {"anions_around": 4.75, "median_bond_angstrom": 2.042}, "La": {"anions_around": 5.861, "median_bond_angstrom": 2.482}}, "largest_force_left_ev_angstrom": 0.048, "structure_from_learned_potential": {"lattice_angstrom": [[12.05, 0.0, 0.0], [0.0, 12.05, 0.0], [0.0, 0.0, 12.05]], "sites_fractional": [["O", 0.3862, 0.7893, 0.7234], ["Hf", 0.7872, 0.7143, 0.7125], ["La", 0.2108, 0.6594, 0.7198], ["La", 0.4005, 0.7545, 0.9292], ["La", 0.5993, 0.7735, 0.2575], ["La", 0.5628, 0.353, 0.4038], ["N", 0.0992, 0.6124, 0.5375], ["O", 0.6429, 0.3121, 0.2131], ["La", 0.7125, 0.1239, 0.2263], ["O", 0.3748, 0.159, 0.1065], ["La", 0.271, 0.945, 0.7272], ["La", 0.1982, 0.4997, 0.9902], ["La", 0.5771, 0.5488, 0.9118], ["N", 0.6643, 0.9718, 0.5396], ["N", 0.1298, 0.4044, 0.2994], ["La", 0.7337, 0.3895, 0.7272], ["O", 0.9687, 0.0881, 0.6632], ["La", 0.5753, 0.8859, 0.6993], ["La", 0.963, 0.3125, 0.3307], ["O", 0.0957, 0.5424, 0.8174], ["O", 0.274, 0.6123, 0.341], ["N", 0.9183, 0.1396, 0.2136], ["N", 0.0314, 0.6303, 0.0783], ["La", 0.3176, 0.7394, 0.4701], ["La", 0.254, 0.2726, 0.2333], ["N", 0.6951, 0.1961, 0.7193], ["La", 0.961, 0.9253, 0.768], ["La", 0.7277, 0.4874, 0.1609], ["La", 0.9229, 0.5569, 0.9229], ["N", 0.7904, 0.9391, 0.0968], ["O", 0.6566, 0.4601, 0.5374], ["La", 0.1401, 0.7964, 0.0225], ["O", 0.1377, 0.8202, 0.8207], ["La", 0.5056, 0.2989, 0.056], ["La", 0.7704, 0.5875, 0.4429], ["O", 0.1458, 0.2925, 0.9567], ["La", 0.0056, 0.4606, 0.6337], ["N", 0.0391, 0.9227, 0.1357], ["N", 0.2889, 0.6644, 0.064], ["La", 0.5158, 0.015, 0.4351], ["O", 0.882, 0.5004, 0.3052], ["O", 0.3177, 0.9387, 0.9451], ["O", 0.7477, 0.6761, 0.1033], ["O", 0.8298, 0.5629, 0.6643], ["La", 0.7106, 0.8115, 0.9618], ["La", 0.3462, 0.4005, 0.7453], ["O", 0.1875, 0.1195, 0.7605], ["O", 0.9185, 0.3833, 0.799], ["N", 0.3506, 0.5786, 0.5839], ["O", 0.4318, 0.0212, 0.6303], ["O", 0.5713, 0.9574, 0.888], ["La", 0.8012, 0.1364, 0.5556], ["O", 0.6201, 0.1415, 0.044], ["La", 0.8901, 0.7783, 0.1904], ["La", 0.0374, 0.0043, 0.3209], ["O", 0.424, 0.3116, 0.5627], ["O", 0.5686, 0.9839, 0.2473], ["O", 0.0336, 0.7829, 0.351], ["O", 0.4076, 0.2413, 0.8621], ["N", 0.9262, 0.0754, 0.9125], ["O", 0.6816, 0.7341, 0.5741], ["O", 0.8856, 0.9928, 0.4368], ["O", 0.4707, 0.8211, 0.4025], ["Hf", 0.9273, 0.0324, 0.0781], ["La", 0.5024, 0.1943, 0.6909], ["O", 0.3877, 0.3794, 0.3221], ["La", 0.2638, 0.1459, 0.9427], ["Hf", 0.0421, 0.7656, 0.5146], ["La", 0.5377, 0.5928, 0.6303], ["N", 0.7674, 0.7712, 0.349], ["La", 0.7245, 0.0857, 0.8817], ["O", 0.6168, 0.5647, 0.3133], ["O", 0.5444, 0.4889, 0.091], ["O", 0.6418, 0.1765, 0.4157], ["La", 0.4894, 0.9948, 0.0655], ["O", 0.1425, 0.1584, 0.3744], ["O", 0.1768, 0.3573, 0.6304], ["La", 0.2664, 0.4461, 0.4682], ["O", 0.7445, 0.466, 0.9472], ["O", 0.7665, 0.9094, 0.7782], ["N", 0.9018, 0.7998, 0.6027], ["La", 0.3976, 0.5534, 0.1988], ["N", 0.5412, 0.4364, 0.7613], ["Hf", 0.7846, 0.866, 0.4871], ["N", 0.6301, 0.7004, 0.7976], ["N", 0.9505, 0.2931, 0.526], ["La", 0.0804, 0.5878, 0.274], ["O", 0.5321, 0.7946, 0.0669], ["O", 0.876, 0.7293, 0.8577], ["La", 0.1123, 0.1825, 0.5681], ["O", 0.328, 0.4012, 0.0987], ["O", 0.173, 0.8558, 0.5691], ["La", 0.0133, 0.2239, 0.8286], ["O", 0.3385, 0.5628, 0.85]]}, "structure_after_r2scan": {"lattice_angstrom": [[12.243, -0.351, 0.167], [-0.351, 11.931, -0.021], [0.167, -0.021, 11.978]], "sites_fractional": [["O", 0.3855, 0.8037, 0.7294], ["Hf", 0.7855, 0.7176, 0.7174], ["La", 0.2216, 0.6607, 0.7229], ["La", 0.4122, 0.756, 0.9193], ["La", 0.6217, 0.7905, 0.256], ["La", 0.5665, 0.3668, 0.3929], ["N", 0.106, 0.6184, 0.544], ["O", 0.6451, 0.314, 0.2071], ["La", 0.7087, 0.1322, 0.218], ["O", 0.3696, 0.1539, 0.099], ["La", 0.2844, 0.9628, 0.7264], ["La", 0.1747, 0.4852, 0.0194], ["La", 0.5624, 0.5429, 0.9234], ["N", 0.6758, 0.9709, 0.5248], ["N", 0.128, 0.4101, 0.2203], ["La", 0.7282, 0.3928, 0.7551], ["O", 0.9489, 0.1054, 0.6684], ["La", 0.5788, 0.8769, 0.6889], ["La", 0.971, 0.3151, 0.3071], ["O", 0.1095, 0.5345, 0.8278], ["O", 0.2705, 0.6114, 0.3328], ["N", 0.9126, 0.1461, 0.2083], ["N", 0.0257, 0.6323, 0.0821], ["La", 0.3164, 0.7536, 0.4522], ["La", 0.2633, 0.2796, 0.2263], ["N", 0.6948, 0.1978, 0.7153], ["La", 0.9719, 0.9326, 0.7718], ["La", 0.7368, 0.493, 0.1608], ["La", 0.9264, 0.5682, 0.9141], ["N", 0.7909, 0.9268, 0.1135], ["O", 0.6477, 0.447, 0.5588], ["La", 0.1471, 0.7954, 0.0136], ["O", 0.1409, 0.8122, 0.8181], ["La", 0.511, 0.2989, 0.0442], ["La", 0.7733, 0.5858, 0.4553], ["O", 0.1681, 0.2911, 0.9262], ["La", 0.0026, 0.4606, 0.6337], ["N", 0.0477, 0.9409, 0.1172], ["N", 0.2869, 0.6547, 0.0472], ["La", 0.5246, 0.0166, 0.4359], ["O", 0.8895, 0.5059, 0.3096], ["O", 0.3147, 0.9272, 0.9595], ["O", 0.7479, 0.6825, 0.1119], ["O", 0.8355, 0.5643, 0.6796], ["La", 0.7096, 0.8099, 0.9662], ["La", 0.3021, 0.368, 0.788], ["O", 0.1351, 0.0657, 0.7917], ["O", 0.9136, 0.3832, 0.8028], ["N", 0.3585, 0.6065, 0.5586], ["O", 0.4443, 0.028, 0.6205], ["O", 0.5634, 0.9364, 0.8907], ["La", 0.7945, 0.1476, 0.5498], ["O", 0.6162, 0.1377, 0.0353], ["La", 0.8995, 0.774, 0.1898], ["La", 0.0408, 0.0082, 0.3109], ["O", 0.4078, 0.3688, 0.6023], ["O", 0.5712, 0.9884, 0.2398], ["O", 0.0577, 0.7947, 0.3539], ["O", 0.3545, 0.1713, 0.8188], ["N", 0.9069, 0.0786, 0.9145], ["O", 0.6921, 0.7363, 0.578], ["O", 0.9092, 0.0021, 0.4479], ["O", 0.4796, 0.8224, 0.3894], ["Hf", 0.9202, 0.0335, 0.0772], ["La", 0.5033, 0.217, 0.6907], ["O", 0.3856, 0.3854, 0.3316], ["La", 0.2325, 0.1126, 0.961], ["Hf", 0.0537, 0.7731, 0.5198], ["La", 0.5087, 0.5594, 0.6486], ["N", 0.7882, 0.7714, 0.3554], ["La", 0.7182, 0.0794, 0.8674], ["O", 0.6391, 0.5457, 0.3304], ["O", 0.553, 0.4958, 0.1075], ["O", 0.6378, 0.1875, 0.4147], ["La", 0.4823, 0.9912, 0.0661], ["O", 0.1365, 0.1766, 0.3581], ["O", 0.1618, 0.3448, 0.6473], ["La", 0.2738, 0.456, 0.4829], ["O", 0.7455, 0.4808, 0.9502], ["O", 0.7614, 0.9038, 0.7695], ["N", 0.9127, 0.8027, 0.6071], ["La", 0.3943, 0.5671, 0.1854], ["N", 0.5333, 0.3704, 0.8348], ["Hf", 0.801, 0.8689, 0.4921], ["N", 0.6277, 0.6899, 0.8004], ["N", 0.9598, 0.3013, 0.5084], ["La", 0.0811, 0.5915, 0.2759], ["O", 0.5289, 0.7787, 0.0767], ["O", 0.8743, 0.7415, 0.8624], ["La", 0.0888, 0.1815, 0.5548], ["O", 0.3406, 0.4025, 0.0808], ["O", 0.1812, 0.8704, 0.571], ["La", 0.0064, 0.2244, 0.8283], ["O", 0.3743, 0.5594, 0.8099]]}, "run_times": ["r²SCAN and HSE06 on the channel's crystal in our DFT code (8 atoms): 8 s on 16 vCPUs (Intel Xeon).", "melt, quench and vibrations of the glass with PET-MAD, 6 runs (94 atoms): 1,644 to 1,760 s each on 4 vCPUs (AMD EPYC).", "r²SCAN relaxation of the glass in our DFT code, 6 runs (94 atoms): 402 to 1,306 s each on 16 vCPUs (AMD EPYC, Intel Xeon).", "levels of the glass in our DFT code, once with HSE06 and twice with dielectric-dependent PBE0, 6 runs (94 atoms): 404 to 981 s each on 16 vCPUs (AMD EPYC, Intel Xeon).", "melt and quench of the insulator on the channel with PET-MAD, 10 runs (270 atoms): 1,060 to 19,045 s each on 16 vCPUs (AMD EPYC).", "r²SCAN relaxation of the stack in our DFT code, 10 runs (366 atoms): 246 to 635 s each on 16 vCPUs (AMD EPYC, Intel Xeon)."]}